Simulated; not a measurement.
{"formula": "Rh2PtAl", "space_group": "Cmmm", "property": "plasma frequency and Fermi velocity", "method": {"name": "r²SCAN", "program": "The DFT code and BoltzTraP2 26.3.1", "known_error": "In our tests on 28 metals, its plasma frequencies missed the measured ones by 13% in the median and were mostly too high, most of all in the magnets Fe and FeSn, at 1.7 and 2.6 times the measured."}, "notes": ["BoltzTraP2 interpolated the bands from 1458 irreducible k-points. The sums over the Fermi surface are at 300 K, without spin–orbit coupling. The plasma frequency is Drude's, unscreened. All electrons are taken to have one mean free path λ, which isn't calculated. Correlations that make electrons heavier are left out."], "structure": {"cell": {"a": 5.521, "b": 7.297, "c": 2.787}, "sites": [["Rh", "4e", 0.25, 0.25, 0], ["Pt", "2c", 0.5, 0, 0.5], ["Al", "2d", 0, 0, 0.5]], "relaxed_in": "r²SCAN", "starting_structure": "a calculated one from the Alexandria database"}, "values": {"plasma_frequency_eV": 6.78, "rms_fermi_velocity_1e5_m_per_s": 6.04, "resistivity_times_mean_free_path_1e-16_ohm_m2": 6.7, "lowest_plasma_frequency_eV": 5.99, "highest_plasma_frequency_eV": 7.67, "resistivity_times_mean_free_path_along_best_axis_1e-16_ohm_m2": 4.9, "resistivity_times_mean_free_path_along_worst_axis_1e-16_ohm_m2": 8.76}, "ground_state": {"method": "r²SCAN", "program": "dft", "energy_above_hull_meV_per_atom": 74, "magnetic_order": "none"}, "notes_on_the_results": {"notes": ["The plasma frequency is 7.67 eV along c, 6.58 along b and 5.99 along a, with a root mean square of 6.78. On their own k-mesh, these sums have 0.68 states per eV and atom at the Fermi level.", "The resistivity times λ is 4.90 × 10⁻¹⁶ Ω m² along c, 7.74 along b and 8.76 along a, with a harmonic mean of 6.70."]}, "run_times": {"this_property": ["r²SCAN single point with band energies, 4 runs (4 atoms, 784 k-points): from 11 s (bands at 217 k-points) to 23 s (bands at 553 k-points) on 4 vCPUs (Intel Xeon), summing to 66 s.", "r²SCAN single point with band energies (4 atoms, 784 k-points, bands at 1,458 k-points): 5 s on 16 vCPUs (AMD EPYC).", "BoltzTraP2, band interpolation and Boltzmann transport, 3 runs (4 atoms, 6 bands): from 8 s (553 irreducible k-points) to 13 s (1,458 irreducible k-points) on 4 vCPUs (AMD EPYC), summing to 30 s.", "Together these used 7.7 vCPU-minutes."]}}